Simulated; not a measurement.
{"formula": "RbGaCr2O8", "space_group": "C2/m", "property": "infrared spectrum", "method": {"name": "r²SCAN, from the harmonic vibrations at Γ and the Born charges", "program": "dft", "known_error": "In our tests of r²SCAN on 200 measured infrared and Raman lines of 41 crystals, half of the frequencies were within 1.6% and nine in ten within 7%, soft ones worst, but no intensity was compared with a measurement."}, "notes": ["By symmetry, the optical modes are 9Ag + 6Bg, seen in Raman spectra alone; and 7Au + 11Bu, seen in infrared spectra alone.", "Only a few kinds of bond are examined in naming a mode's motion, so it may also stretch others.", "The lines are at their harmonic, transverse frequencies. Stability away from Γ wasn't calculated. Intensities are areas, averaged over directions and for a mole of the formula as it's written. A relative one has the largest as 100, and is null where symmetry forbids the line. Brackets give the direction of the field that is absorbed. Only the main shares of the kinetic energy are given.", "The remaining notes are on the crystal's structure and ground state.", "In a chromate or an alkali metal's vanadate, the gap in r²SCAN can be too wide, as four were by 15 to 23% in our tests."], "structure": {"cell": {"a": 8.59, "b": 5.442, "c": 8.035, "beta": 95.94}, "sites": [["Rb", "2a", 0, 0, 0], ["Ga", "2c", 0, 0, 0.5], ["Cr", "4i", 0.3771, 0, 0.695], ["O", "4i", 0.2278, 0, 0.5518], ["O", "4i", 0.3231, 0, 0.8794], ["O", "8j", 0.0159, 0.2491, 0.327]], "relaxed_in": "r²SCAN", "starting_structure": "a calculated one from the Materials Cloud three-dimensional crystals database, as copied in the data set Massive Atomic Diversity"}, "values": {"infrared_active_lines": 18, "strongest_line_cm-1": 865, "its_intensity_km_per_mol": 2566, "total_intensity_km_per_mol": 7700, "highest_polar_longitudinal_frequency_cm-1": 1043, "lines": [{"frequency_cm-1": 54, "symmetry": "Bu (⊥ b)", "relative_intensity": 0, "raman_active": false, "kinetic_energy": "Rb 76%"}, {"frequency_cm-1": 71, "symmetry": "Au (∥ b)", "relative_intensity": 0, "raman_active": false, "kinetic_energy": "Rb 76%"}, {"frequency_cm-1": 90, "symmetry": "Bg", "relative_intensity": null, "raman_active": true, "kinetic_energy": "O 100%", "motion": "turns CrO₄ groups"}, {"frequency_cm-1": 107, "symmetry": "Bu (⊥ b)", "relative_intensity": 3, "raman_active": false, "kinetic_energy": "Rb 65%, O 24%"}, {"frequency_cm-1": 119, "symmetry": "Ag", "relative_intensity": null, "raman_active": true, "kinetic_energy": "O 65%, Cr 35%", "motion": "shifts CrO₄ groups"}, {"frequency_cm-1": 134, "symmetry": "Bg", "relative_intensity": null, "raman_active": true, "kinetic_energy": "O 58%, Cr 42%", "motion": "shifts CrO₄ groups"}, {"frequency_cm-1": 140, "symmetry": "Au (∥ b)", "relative_intensity": 0, "raman_active": false, "kinetic_energy": "O 95%", "motion": "turns CrO₄ groups"}, {"frequency_cm-1": 144, "symmetry": "Ag", "relative_intensity": null, "raman_active": true, "kinetic_energy": "O 61%, Cr 39%", "motion": "shifts CrO₄ groups"}, {"frequency_cm-1": 149, "symmetry": "Bu (⊥ b)", "relative_intensity": 0, "raman_active": false, "kinetic_energy": "O 65%, Ga 20%", "motion": "turns CrO₄ groups"}, {"frequency_cm-1": 193, "symmetry": "Au (∥ b)", "relative_intensity": 16, "raman_active": false, "kinetic_energy": "O 60%, Ga 35%"}, {"frequency_cm-1": 200, "symmetry": "Bg", "relative_intensity": null, "raman_active": true, "kinetic_energy": "O 100%", "motion": "turns CrO₄ groups"}, {"frequency_cm-1": 220, "symmetry": "Bu (⊥ b)", "relative_intensity": 17, "raman_active": false, "kinetic_energy": "Ga 69%, O 18%"}, {"frequency_cm-1": 256, "symmetry": "Au (∥ b)", "relative_intensity": 8, "raman_active": false, "kinetic_energy": "O 70%, Ga 28%"}, {"frequency_cm-1": 283, "symmetry": "Ag", "relative_intensity": null, "raman_active": true, "kinetic_energy": "O 70%, Cr 30%"}, {"frequency_cm-1": 316, "symmetry": "Bu (⊥ b)", "relative_intensity": 6, "raman_active": false, "kinetic_energy": "Ga 50%, O 35%"}, {"frequency_cm-1": 357, "symmetry": "Bu (⊥ b)", "relative_intensity": 0, "raman_active": false, "kinetic_energy": "O 90%", "motion": "bends CrO₄ groups"}, {"frequency_cm-1": 366, "symmetry": "Au (∥ b)", "relative_intensity": 3, "raman_active": false, "kinetic_energy": "O 87%", "motion": "bends CrO₄ groups"}, {"frequency_cm-1": 376, "symmetry": "Ag", "relative_intensity": null, "raman_active": true, "kinetic_energy": "O 98%", "motion": "bends CrO₄ groups"}, {"frequency_cm-1": 399, "symmetry": "Ag", "relative_intensity": null, "raman_active": true, "kinetic_energy": "O 81%, Cr 19%", "motion": "bends CrO₄ groups"}, {"frequency_cm-1": 402, "symmetry": "Bg", "relative_intensity": null, "raman_active": true, "kinetic_energy": "O 99%", "motion": "bends CrO₄ groups"}, {"frequency_cm-1": 404, "symmetry": "Bu (⊥ b)", "relative_intensity": 4, "raman_active": false, "kinetic_energy": "O 81%, Cr 17%", "motion": "bends CrO₄ groups"}, {"frequency_cm-1": 411, "symmetry": "Bg", "relative_intensity": null, "raman_active": true, "kinetic_energy": "O 80%, Cr 20%", "motion": "bends CrO₄ groups"}, {"frequency_cm-1": 441, "symmetry": "Ag", "relative_intensity": null, "raman_active": true, "kinetic_energy": "O 91%", "motion": "bends CrO₄ groups"}, {"frequency_cm-1": 459, "symmetry": "Au (∥ b)", "relative_intensity": 2, "raman_active": false, "kinetic_energy": "O 79%, Cr 16%", "motion": "bends CrO₄ groups"}, {"frequency_cm-1": 468, "symmetry": "Bu (⊥ b)", "relative_intensity": 5, "raman_active": false, "kinetic_energy": "O 75%, Cr 16%", "motion": "bends CrO₄ groups"}, {"frequency_cm-1": 817, "symmetry": "Bg", "relative_intensity": null, "raman_active": true, "kinetic_energy": "O 63%, Cr 37%", "motion": "stretches Cr–O antisymmetrically"}, {"frequency_cm-1": 865, "symmetry": "Au (∥ b)", "relative_intensity": 100, "raman_active": false, "kinetic_energy": "O 67%, Cr 33%", "motion": "stretches Cr–O antisymmetrically"}, {"frequency_cm-1": 868, "symmetry": "Ag", "relative_intensity": null, "raman_active": true, "kinetic_energy": "O 69%, Cr 31%", "motion": "stretches Cr–O antisymmetrically"}, {"frequency_cm-1": 888, "symmetry": "Bu (⊥ b)", "relative_intensity": 56, "raman_active": false, "kinetic_energy": "O 79%, Cr 21%", "motion": "stretches Cr–O"}, {"frequency_cm-1": 962, "symmetry": "Bu (⊥ b)", "relative_intensity": 43, "raman_active": false, "kinetic_energy": "O 83%, Cr 17%", "motion": "stretches Cr–O"}, {"frequency_cm-1": 967, "symmetry": "Ag", "relative_intensity": null, "raman_active": true, "kinetic_energy": "O 97%", "motion": "stretches Cr–O symmetrically"}, {"frequency_cm-1": 987, "symmetry": "Bu (⊥ b)", "relative_intensity": 36, "raman_active": false, "kinetic_energy": "O 75%, Cr 25%", "motion": "stretches Cr–O"}, {"frequency_cm-1": 1038, "symmetry": "Ag", "relative_intensity": null, "raman_active": true, "kinetic_energy": "O 69%, Cr 31%", "motion": "stretches Cr–O antisymmetrically"}]}, "ground_state": {"method": "r²SCAN", "program": "dft", "energy_above_hull_meV_per_atom": 0, "magnetic_order": "none"}, "notes_on_the_results": {"notes": ["The Born charges, as means over directions and each element's atoms, are 1.34 for Rb, 4.26 for Ga, 3.21 for Cr and −1.50 for O. A line's dipole needn't follow from the mean Born charges, since their principal values run from 1.09 to 1.63 for Rb, from 2.89 to 5.23 for Ga and from −3.60 to −0.48 for O."]}, "run_times": {"this_property": ["r²SCAN DFPT Γ-point phonons, permittivity and Born charges with their ground state (12 atoms, 96 k-points, further k-points of its own for the field's response): 29 s on 16 vCPUs (AMD EPYC)."]}}